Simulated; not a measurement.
{"formula": "SrTa4S8", "space_group": "C2/m", "property": "electric field gradients and quadrupole couplings", "method": {"name": "r²SCAN", "program": "dft", "known_error": "In our tests on 74 crystals, none a known magnet or with a U, 83 quadrupole couplings lay typically 10% from the measured ones, but small ones can be far off, and in four salts with nearly degenerate d orbitals Fe's Mössbauer splittings were mostly 1.6 to 3 times too large."}, "notes": ["The gradients are for atoms at rest. Vzz is the tensor's principal value of largest size. A coupling is the size of eQVzz/h, for the isotope's tabulated quadrupole moment Q (Stone, IAEA, INDC(NDS)-0833, 2021). A site's number counts its element's sites in the structure's order.", "Spin–orbit coupling is left out, which can move the gradients at and beside Ta. In our tests it moved some heavy elements' by next to nothing, and Bi's in Bi₂Se₃ by over half.", "The gradients are those of the magnetic state, whose order, uneven filling of the orbitals or slight distortion can give a site a gradient or an asymmetry that the structure's symmetry forbids. Where it makes a site's atoms differ, the largest is given. An NQR line leaves out the hyperfine field of that order, which would split it.", "The remaining notes are on the crystal's structure and ground state.", "r²SCAN can choose the wrong magnetic order, or give one to a crystal that really has none."], "caution": "Some of these results are doubtful; see the notes after them.", "structure": {"cell": {"a": 11.838, "b": 6.907, "c": 9.048, "beta": 126.44}, "sites": [["Sr", "2a", 0, 0, 0], ["Ta", "4h", 0, 0.2929, 0.5], ["Ta", "4i", 0.2765, 0, 0.5081], ["S", "4i", 0.0082, 0, 0.3298], ["S", "4i", 0.4713, 0, 0.2574], ["S", "8j", 0.2393, 0.2535, 0.2949]], "relaxed_in": "r²SCAN", "starting_structure": "a calculated one from the Alexandria database"}, "values": {"sites": {"Sr": {"Vzz_1e21_V_per_m2": -8.85, "asymmetry": 0.35, "isotope": "87Sr", "quadrupole_coupling_size_MHz": 65.2, "highest_NQR_line_MHz": 10.8}, "Ta1": {"Vzz_1e21_V_per_m2": 8.41, "asymmetry": 0.54, "isotope": "181Ta", "quadrupole_coupling_size_MHz": 645, "highest_NQR_line_MHz": 134}, "Ta2": {"Vzz_1e21_V_per_m2": 14.6, "asymmetry": 0.74, "isotope": "181Ta", "quadrupole_coupling_size_MHz": 1116, "highest_NQR_line_MHz": 225}, "S1": {"Vzz_1e21_V_per_m2": -2.9, "asymmetry": 0.19, "Vzz_axis": "at 74° to its shortest bond (to Ta)", "isotope": "33S", "quadrupole_coupling_size_MHz": 4.87, "highest_NQR_line_MHz": 2.45}, "S2": {"Vzz_1e21_V_per_m2": -1.84, "asymmetry": 0.96, "Vzz_axis": "at 58° to its shortest bond (to Ta)", "isotope": "33S", "quadrupole_coupling_size_MHz": 3.09, "highest_NQR_line_MHz": 1.77}, "S3": {"Vzz_1e21_V_per_m2": -1.25, "asymmetry": 0.16, "Vzz_axis": "at 81° to its shortest bond (to Ta)", "isotope": "33S", "quadrupole_coupling_size_MHz": 2.09, "highest_NQR_line_MHz": 1.05}}}, "ground_state": {"method": "r²SCAN", "program": "dft", "energy_above_hull_meV_per_atom": 88, "magnetic_order": "antiferromagnetic"}, "notes_on_the_results": {"notes": ["By Löwdin's projections, S1's p orbital along the axis of Vzz holds 1.62 electrons, and the two across it 1.54 each on average; S2's p orbital along the axis of Vzz holds 1.54 electrons, and the two across it 1.47 each on average; S3's p orbital along the axis of Vzz holds 1.54 electrons, and the two across it 1.52 each on average. These counts move charge from anions to cations, so they compare only between sites with like neighbours, and to about 0.03 electron. In our tests an imbalance of under 0.2 electron followed the gradient poorly.", "Where the asymmetry is near 1, Vzz's sign and axis say little.", "The remaining notes are on the crystal's structure and ground state.", "Another structure of this formula, one built by analogy with a form of AgTa₄S₈, in space group P-1, lies 49 meV per atom below the crystal.", "In r²SCAN, a gap as narrow as this crystal's is often half the real one, or less."]}, "run_times": {"this_property": ["r²SCAN single point with electric field gradients (13 atoms, 300 k-points, spin-polarised): 73 s on 16 vCPUs (AMD EPYC).", "r²SCAN single point (13 atoms, 300 k-points, spin-polarised): 98 s on 16 vCPUs (AMD EPYC).", "Together these used 46 vCPU-minutes."]}}